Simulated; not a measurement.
{"formula": "Y6Ag2Zn", "space_group": "Immm", "property": "orbital make-up of the electronic states", "method": {"name": "r²SCAN, with Löwdin's projections of the states", "program": "our DFT code", "known_error": "In our tests on 61 crystals, our DFT code and VASP agreed within 0.05 eV on a centre and 1 point on a share nine times in ten, but another choice of orbitals often changes a share by 10 to 60% of itself, and typically moves a centre by 0.1 eV, or by 0.3 for an early metal's d and 0.7 for a metal's p."}, "notes": ["Our DFT code projects the states on free atoms' orbitals, made orthogonal by Löwdin's method, and our own script averages over energy, so counts and shares are approximate.", "A shell's centre is the mean energy of the middle 80% of its filled states, over all its element's atoms, and its marks are the means around their 10% and 90% points. Its count includes its share of the bonds, so a formally empty shell has one too.", "In our tests against measurement (in arXiv:1505.05245 and arXiv:2007.11150), r²SCAN put the d states of Zn and Cd 1.6 to 3.2 eV too high.", "Energies are from the Fermi level, and states are counted down to −12 eV, or −17 for Y 4d and Zn 3d. A shell may have gaps between its marks, so its centre is a mean and needn't be a level. Weight in a distant band can pull a mark far out, and the centre too.", "Densities of states are of both spins, and are converged to about 5%, except beside narrow peaks and in dips. Those at the Fermi level are averaged over about 0.1 eV, so beside a steep edge they take in its tail.", "The rest of the states lies in shells that aren't named, such as most elements' outer s, or in no orbital, as between the atoms. Most metals' empty p shells aren't projected on, so their neighbours' counts and shares take in part of that weight.", "The d shell of Y is wide enough to take in part of the neighbours' states, so its weight in the filled states and at the Fermi level can be too high."], "values": {"filled_shells": {"Y 4d": {"electrons_per_atom": 2.1, "centre_eV": -1.22, "lower_mark_eV": -4.0, "upper_mark_eV": -0.2}, "Ag 4d": {"electrons_per_atom": 9.7, "centre_eV": -5.47, "lower_mark_eV": -6.0, "upper_mark_eV": -4.9}, "Zn 3d": {"electrons_per_atom": 9.9, "centre_eV": -6.96, "lower_mark_eV": -7.2, "upper_mark_eV": -6.8}}, "states_at_the_fermi_level_per_eV_per_atom": 0.94, "mean_states_per_eV_per_atom_in_ranges_from_the_fermi_level": {"−1.5 to 0 eV": 0.82, "−0.3 to 0 eV": 0.96, "0 to 0.3 eV": 0.92, "0 to 1.5 eV": 1.19}, "shares_at_the_fermi_level_percent": {"Y 4d": 77, "Ag 4d": 1, "the rest": 21}, "states_at_the_fermi_level_per_eV_per_atom_of_its_element": {"Y 4d": 1.09, "Ag 4d": 0.06, "Zn 3d": 0.016}}, "structure": {"cell": {"a": 9.76, "b": 10.05, "c": 10}, "sites": [["Y", "8l", 0, 0.1723, 0.2189], ["Y", "8m", 0.3248, 0, 0.2673], ["Y", "8n", 0.3072, 0.2463, 0], ["Ag", "4e", 0.1464, 0, 0], ["Ag", "4g", 0, 0.3661, 0], ["Zn", "2b", 0, 0.5, 0.5], ["Zn", "2c", 0.5, 0.5, 0]], "relaxed_in": "r²SCAN", "starting_structure": "a calculated one from the Alexandria database"}, "ground_state": {"method": "r²SCAN", "program": "our DFT code", "energy_above_hull_meV_per_atom": 58, "magnetic_order": "none"}, "notes_on_the_results": {"notes": ["Within 1.5 eV of the Fermi level the density of states, per eV and atom and averaged over about 0.1 eV, is highest (1.59) at +1.35 eV. Within 1.5 eV of the Fermi level it is lowest (0.43) at the lower end of that range."]}, "run_times": {"this_property": ["Our DFT code, r²SCAN single point with density of states (18 atoms, 5×5×5 k-mesh, 10×10×10 k-mesh for the density of states): 2.1 min on 16 vCPUs (Intel Xeon)."]}}